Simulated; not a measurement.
{"formula": "Zr2NbBi", "space_group": "P4/mmm", "property": "electric field gradients and quadrupole couplings", "method": {"name": "r²SCAN", "program": "dft", "known_error": "In our tests on 74 crystals, 83 quadrupole couplings of various elements lay typically 10% from the measured ones, and within 25% four times in five, though small ones can be far off."}, "notes": ["The gradients are for atoms at rest. Vzz is the tensor's principal value of largest size. A coupling is the size of eQVzz/h, for the isotope's tabulated quadrupole moment Q (Stone, IAEA, INDC(NDS)-0833, 2021, and for Bi arXiv:2503.19488). The gradients are calculated with harder PAW data than usual, which can change the gradients at elements other than Bi by about a tenth.", "Spin–orbit coupling is left out, which can move the gradients at and beside Bi. In our tests it moved some heavy elements' by next to nothing, and Bi's in Bi₂Se₃ by over half."], "caution": "Some of these results are doubtful; see the notes after them.", "structure": {"cell": {"a": 3.703, "c": 6.404}, "sites": [["Zr", "2g", 0, 0, 0.2406], ["Nb", "1c", 0.5, 0.5, 0], ["Bi", "1d", 0.5, 0.5, 0.5]], "relaxed_in": "r²SCAN", "starting_structure": "a calculated one from the Alexandria database"}, "values": {"sites": {"Zr": {"Vzz_1e21_V_per_m2": -1.6, "asymmetry": 0.0, "isotope": "91Zr", "quadrupole_coupling_size_MHz": 6.82, "highest_NQR_line_MHz": 2.05}, "Nb": {"Vzz_1e21_V_per_m2": 12.0, "asymmetry": 0.0, "isotope": "93Nb", "quadrupole_coupling_size_MHz": 93.0, "highest_NQR_line_MHz": 15.5}, "Bi": {"Vzz_1e21_V_per_m2": 14.2, "asymmetry": 0.0, "Vzz_axis": "along c (towards a neighbouring Nb)", "isotope": "209Bi", "quadrupole_coupling_size_MHz": 145, "highest_NQR_line_MHz": 24.1}}}, "ground_state": {"method": "r²SCAN", "program": "dft", "energy_above_hull_meV_per_atom": 70, "magnetic_order": "none"}, "notes_on_the_results": {"notes": ["By Löwdin's projections, Bi's p orbital along the axis of Vzz holds 1.20 electrons, and the two across it 1.23 each on average. These counts move charge from anions to cations, so they compare only between sites with like neighbours, and to about 0.03 electron. In our tests an imbalance of under 0.2 electron followed the gradient poorly.", "At Zr and Nb, a coarser mesh of k-points may change the gradient by up to a quarter, or by 0.04 × 10²¹ V/m² where it is small."]}, "run_times": {"this_property": ["r²SCAN single point with electric field gradients (4 atoms, 11,638 k-points, 800 eV cutoff): 67 s on 16 vCPUs (Intel Xeon).", "r²SCAN single point with electric field gradients (4 atoms, 4,356 k-points, 800 eV cutoff): 31 s on 4 vCPUs (AMD EPYC).", "r²SCAN single point (4 atoms, 2,268 k-points): 38 s on 4 vCPUs (Intel Xeon).", "Together these used 22 vCPU-minutes."]}}